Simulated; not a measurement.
{"formula": "Ca3In2Si3O12", "space_group": "Ia-3d", "property": "point defect", "of": {"defect": "Sn on In's site"}, "method": {"name": "DD-RSH-CAM supercell at one k-point, with the atoms held where r²SCAN left them after a search in PBEsol, and corrected for its size", "program": "VASP 6.6.1, with our DFT code for the band gap and the permittivities, and pydefect 0.10.1 for the correction", "known_error": "Seventeen donors' levels were 0.19 eV from measured ones on average, but the six deeper than 0.1 eV were 0.4 off and the worst 1.7."}, "notes": ["Charges from +1 to −1 were calculated, in a supercell of 80 atoms whose images lie 10.7 Å apart. There, at one mean-value k-point, away from Γ, VASP relaxed ten defect structures with PBEsol, and then, with r²SCAN, the best at each charge that the defect held. A relaxation stops, often at its first step in the second functional, once it is predicted to gain under 4 meV more in the first or 8 meV in the second, and that gain is counted. One that runs out of steps may have up to 50 meV left. The size correction (after Kumagai and Oba) uses a static permittivity of 9.6.", "VASP then ran DD-RSH-CAM on four of the defect's structures and on the perfect cell, with the atoms held. Those are the states that were stable in r²SCAN or might become so, and the hybrid hasn't tested any other charge. The valence-band top is the perfect cell's highest level, moved by r²SCAN's step from its k-point to the true top, and the gap of 7.5 eV is DD-RSH-CAM's by our DFT code. DD-RSH-CAM's share of exact exchange falls from 100% at short range to 31% at long range, which is the inverse of the crystal's electronic permittivity, and is half way between at 0.3 Å.", "Only the nearest neighbours are listed, so longer bonds may be left out.", "In our tests on nine oxides of Zn, Cd or main-group metals, DD-RSH-CAM's gap was always wider than the measured one, by 0.7 eV on average. So this gap may be too wide, and levels may lie nearer one edge or both than is given.", "The remaining notes are on the crystal's structure and ground state.", "The gap in r²SCAN is typically 20 to 30% too narrow, by our tests."], "caution": "Some of these results are doubtful; see the notes after them.", "structure": {"cell": {"a": 12.331}, "sites": [["Ca", "24c", 0.125, 0, 0.25], ["In", "16a", 0, 0, 0], ["Si", "24d", 0.375, 0, 0.25], ["O", "96h", 0.0404, 0.0528, 0.6611]], "relaxed_in": "r²SCAN", "starting_structure": "a calculated one from the Materials Project"}, "values": {"host_band_gap_eV": 7.53, "stable_charges": [1, -1], "transition_levels": [{"charges": "+1/-1", "above_valence_band_eV": 6.23, "below_conduction_band_eV": 1.29}]}, "ground_state": {"method": "r²SCAN", "program": "our DFT code", "energy_above_hull_meV_per_atom": 0, "magnetic_order": "none"}, "notes_on_the_results": {"notes": ["As the Fermi level rises through the gap, the defect's charge goes from +1 to −1. (+1/−1) lies 6.23 eV above the valence-band top and 1.29 eV below the conduction-band bottom. It takes more than one electron at once (negative U), and there the charge 0 lies 0.35 eV higher.", "Counting from the valence-band top, the study from r²SCAN's energies, in HSE06's gap of 5.7 eV, has (+1/0) at 4.41 eV; (0/−1) unsettled at 5.26 eV. That puts (+1/0) 1.26 eV below HSE06's conduction-band bottom. That study's energy at a charge of 0 isn't plain r²SCAN's, whose self-interaction tends to spread a carrier. The trapped electron's energy is taken from its orbital, as calculated in the same structure without that carrier. Not all of that study's levels are settled.", "At a charge of +1, it has 6 O at 2.07 Å, where In had 6 O at 2.15 Å. At a charge of −1, it has 6 O at 2.37 Å, where In had 6 O at 2.15 Å.", "With self-interaction taken out, the study in r²SCAN traps an electron 1.26 eV from the conduction-band bottom, at a charge of 0. Methods can differ by half an eV or more on such a carrier, even on one structure."]}, "run_times": {"this_property": ["Our DFT code, r²SCAN DFPT permittivity and Born charges with their ground state (80 atoms, 3×3×3 k-mesh, further k-points of its own for the field's response): 98 s on 16 vCPUs (AMD EPYC).", "Our DFT code, RPA@r²SCAN dielectric matrix at one q-point with its ground state (80 atoms, 1 k-point, 3,911 empty bands, 100 eV screening cutoff): 5.0 min on 16 vCPUs (AMD EPYC).", "Our DFT code, DD-RSH-CAM single point (80 atoms, 2×2×2 k-mesh): 3.7 min on 32 vCPUs (AMD EPYC).", "Our DFT code, r²SCAN single point (80 atoms, 3×3×3 k-mesh): 11 s on 16 vCPUs (AMD EPYC).", "Our DFT code, HSE06 single point (80 atoms, 2×2×2 k-mesh): 2.9 min on 32 vCPUs (AMD EPYC).", "Our DFT code, r²SCAN single point with band energies (80 atoms, 3×3×3 k-mesh, bands at 4 k-points): 12 s on 16 vCPUs (AMD EPYC).", "Our DFT code, r²SCAN DFPT Γ-point phonons, permittivity and Born charges with their ground state (80 atoms, 3×3×3 k-mesh, further k-points of its own for the field's response): 5.4 min on 16 vCPUs (AMD EPYC).", "pydefect, finite-size charge corrections, 16 runs: 2 to 3 s each on 4 vCPUs (AMD EPYC), summing to 34 s.", "Its runs, timed or not, include those on the perfect crystal, and the semilocal search for the defect's structures."]}}